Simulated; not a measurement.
{"film": "amorphous InGaZnO₄ (cooled at 270 K/ps)", "defect": "one added H", "series": "Added H atoms in amorphous InGaZnO₄ (cooled at 270 K/ps), from site to site", "method": "Plane-wave PAW DFT in our DFT code, at the one k-point (¼, ¼, ¼) and at the film's own fixed lattice. r²SCAN found the structures, with the middle of a smooth cutoff at 330 eV in the searches and then at 540 eV. HSE06, DD-PBE0 and HISS are single points at those structures, at 510 eV. DD-PBE0 has 1/ε∞ = 0.279 of exact exchange, by the film's calculated ε∞, and HISS is a double range-separated hybrid. An even number of electrons was relaxed without spin, and then tested for a lower magnetic state in r²SCAN, but in the hybrids only at saddles with a narrow gap. \"HSE06, relaxed\" is no single point, but has each structure converged again in HSE06. At each charge DFT relaxed starting structures about the site, and for a full shell that stayed there a learned potential proposed more. The lowest form at the site was taken, which needn't be the lowest in the cell. Where hops were searched, it then settled, step by step, into any lower minimum that it reaches with its electrons kept, either over less than 0.2 eV or, if that minimum is no hop away, by a way no higher than its lowest hop. Values are for the settled form unless they say otherwise. H was searched throughout one sphere, of radius 3.5 Å about an O, so its forms lie at different places. At +1 it's a hydroxyl. At −1 it was searched as H⁻ on metal, and separately as a hydroxyl beside two electrons that metals trap within 4.2 Å of the H, and a level takes the lower of those in each method unless it says otherwise. That second search mostly began by drawing two metals together as the O between them made way. It had no learned potential, hops or settling, so how fast its form arises is unknown, and charge 0 wasn't started from it. A formation energy has the Fermi level at the conduction edge, counts O from ½O₂ and H from ½H₂ at rest, and has Kumagai and Oba's correction for a charge's images. A level (q/q′) is the Fermi level at which those charges tie. Levels are counted from the same method's conduction edge in the perfect cell, with its atoms at rest, so a negative one is in the gap and a positive one in the band. That edge is at Γ, from a 2×2×2 mesh. Electrons that spread over more than a quarter of the atoms are the band's, and give no value. Atoms' shares and charges, lengths and harmonic wavenumbers are r²SCAN's. A free energy adds the ideal gas and three modes for each atom that comes or goes, and no other change in the film's vibrations or edges. To see whether the glass itself had relaxed, each full shell's form was undone, with any missing O put back in the best of up to 25 holes. A form one hop away wasn't, and may include such a gain. It's the end of one of the lowest few hops, and others may end lower. In, Ga and Zn count as bonded to O within 2.65, 2.35 and 2.5 Å, and to H within 2.45, 2.2 and 2.25. A bond to O is broken or made if it passes that by 0.15 Å on both sides. Coordinates are in Å from the O, the vacant site, the H or the middle of two H.", "film's_making": "The film is modelled by 8 cubic, periodic and stoichiometric cells of 168 atoms, with no surface and no hydrogen of their own. A learned potential cooled each from a melt, at 270 K/ps from 1,900 to 700 K, at no pressure. r²SCAN relaxed the cells to zero pressure, though a cube keeps a shear stress of about 1 GPa, and aged them: it put a vacancy (neutral, and +2) or a proton at each O, or a hydride beside each metal atom, relaxed, undid that and relaxed again, and kept any form that was over 0.04 eV lower with no O–O or metal–metal bond. A wider search can still find lower ones. A sputtered or ALD film isn't made so, and its structure may differ.", "known_errors": "At 34 sites r²SCAN's search was repeated with twice the effort and another seed. Of their 60 forms, 49 kept their energy within 0.05 eV. Seven came out lower, by up to 0.4 eV (about 30% of r²SCAN's gap), and four higher, by up to 0.75. Forms in five compositions were relaxed again in cells eight times as large, in r²SCAN at the lower cutoff and with no new search. Some bare vacancies then gave their electrons to the band, and fell by 0.4 to 1.5 eV (30% of r²SCAN's gap or more), so the small cell can hold forms that a film wouldn't. They were all three neutral ones whose filled level lay within 0.3 eV of the conduction edge, three of 13 from there to 0.7, and seven of nine at +1 within 0.6, but none of 13 deeper forms. With electrons kept at the defect, 39 levels moved by 0.05 eV (root mean square; 4% of that gap), and 81 formation energies by 0.06, but 20 others, in which more than five atoms move over 0.5 Å, by 0.18 (15%). At the same structures, 16 r²SCAN levels differed in VASP by 0.04 eV, and 40 formation energies by 0.07 (root mean squares; 3 and 5% of the gap). From each method's conduction edge, 29 levels lay on average 0.57 eV higher in r²SCAN than in the RPA with G₀W₀'s edge, and 0.40 higher in HSE06 (19 and 14% of G₀W₀'s gap). DD-PBE0's and HISS's differed from the RPA's by 2 and 5% of it (root mean squares), though their gaps are 17% wider. Those tests were made before the hydroxyl was searched at −1. With about twice the starts its energy stayed within 0.05 eV at 17 of 24 sites, fell at six, by up to 0.3 eV (about 25% of r²SCAN's gap), and rose at one, by 0.4. A site then also starts from the whole cell's other minima, which lowered about one in eight, by a median of 0.3 eV and up to 1.2. Others may be missed by as much. In cells eight times as large, 20 forms with two electrons trapped beside one H were relaxed again too. Five of the nine whose filled level lay over r²SCAN's conduction edge or within 0.3 eV of it gave them to the band, but none of 11 deeper ones. With their electrons kept, their levels moved by 0.05 eV (root mean square; 3% of r²SCAN's gap). With the hydroxyl, 13 r²SCAN levels differed in VASP by 0.02 eV (2% of the gap), and 11 lay on average 0.57 eV over the RPA's, HSE06's 0.36 over, DD-PBE0's 0.04 under and HISS's 0.06 over (19, 12, 1 and 2% of G₀W₀'s gap). The correction for images puts its whole charge at the H, which by a model of two point charges lowers its level by about 0.02 eV.", "lab_check": "We found no measured thermodynamic level or formation energy of this defect in an amorphous film, so those and their trends with composition are unchecked. r²SCAN and HSE06 make H a shallow donor in crystalline ZnO, In₂O₃ and β-Ga₂O₃, as H or muonium is observed to be, while DD-PBE0 and HISS put its (+1/−1) level 0.3 eV under β-Ga₂O₃'s conduction edge. In dense amorphous InGaZnO₄ each method makes the lowest H⁺ stabler than the lowest H⁻ up to the conduction edge, in all eight cells, and in HSE06 no neutral atom was stable at any of 58 sites, as measured carriers and muons imply. A hydroxyl beside two trapped electrons, which was searched after that check, is stabler than the cell's lowest H⁺ at the edge in one of them in DD-PBE0 and HISS, and in none in r²SCAN or HSE06. With no bar set, H⁻'s filled level there (at the 50 or so sites where it stood out from the valence band) was on average 27% shallower in HSE06 than a measured state that grows with H but may be OH's, and 3 to 6% deeper in HISS and DD-PBE0. Five of hydrogen's harmonic wavenumbers in crystalline ZnO and In₂O₃ were 5.3% from measured ones in r²SCAN (root mean square, with the stretches' anharmonicity taken out), which just misses our bar of 5%. HSE06's gap of amorphous InGaZnO₄ is 21% under measured ones, and DD-PBE0's and HISS's are 8 to 9% over.", "cell": {"atoms": "In24 Ga24 Zn24 O96", "side_Å": 12.87, "film's_density_g/cm³": 5.75}, "site": "cell 4, site 121, an O that was chosen at random, apart from its cell's others", "cell's_gap_eV": {"r²SCAN": 1.23, "HSE06": 2.37, "DD-PBE0": 3.34, "HISS": 3.25, "HSE06, relaxed": 2.43}, "calculated_static_permittivity_in_the_correction": 12.3, "charges": [{"charge": "+1", "starting_structures": "54, of which 7 went to another place or bonding", "hydrogen_is": "a hydroxyl", "hydrogen": [{"nearest_O_Å": 0.978, "next_O_Å": 1.89, "between_those_O_Å": 2.75, "nearest_O's_metals": "In at 2.15 Å (5 O), In at 2.18 Å (6 O), In at 2.43 Å (7 O)", "Bader_charge_e": 0.61}], "from_the_chosen_site_Å": 2.03, "film's_change": {"furthest_move": "Zn by 1.64 Å", "move_over_0.5_Å": "1 Zn", "bonds_broken": "2 Zn–O", "bonds_made": "1 Zn–O"}, "atoms_within_3.5_Å_xyz": "H 0.00 0.00 0.00; O -0.77 0.48 0.36; O 0.67 -1.70 -0.47; O 1.49 2.01 -0.52; In -1.53 -0.85 1.88; In -0.51 2.63 0.19; O 2.49 -0.16 1.14; In -2.39 0.12 -1.42; Ga 1.65 -1.99 1.10; Zn 2.75 0.30 -0.79; O -2.28 -1.76 -0.01; Ga -0.85 -2.84 -0.46; O 0.09 -2.13 2.17; O -0.90 -0.28 -2.90; Zn 2.20 1.78 1.42; In 0.86 -1.54 -2.65; O -1.62 2.30 -1.56", "H's_wavenumbers_cm⁻¹": [3494, 966, 792], "formation_energy_eV": {"r²SCAN": -1.07, "HSE06": -0.86, "DD-PBE0": -0.44, "HISS": -0.45, "HSE06, relaxed": -0.84}, "of_which_the_images'_correction_in_r²SCAN_eV": 0.12, "to_add_for_a_free_energy_eV": {"for its H, against 0.05 bar of H₂": {"100 °C": 0.44}}}, {"charge": "0", "searched_without": "any start from the hydroxyl beside trapped electrons, which with one electron may be a form too, and the lowest", "starting_structures": "2, of which 1 trapped their charge elsewhere in the film and 1 gave electrons to the conduction band", "no_form": "r²SCAN found none here, and the hybrids weren't tried."}, {"charge": "−1", "searched_as": "H⁻ on metal", "starting_structures": "45, of which 9 went to another place or bonding and 12 gave electrons to the conduction band", "hydrogen_is": "H on metal", "hydrogen": [{"nearest_O_Å": 2.622, "its_metals": "Zn at 1.55 Å (2 O)", "Bader_charge_e": -0.4}], "from_the_chosen_site_Å": 2.9, "film's_change": {"furthest_move": "Zn by 2.58 Å", "move_over_0.5_Å": "1 Zn", "bonds_broken": "3 Zn–O", "bonds_made": "1 In–O and 1 Zn–O"}, "atoms_within_3.5_Å_xyz": "H 0.00 0.00 0.00; Zn 0.00 1.04 -1.15; Ga -2.07 -0.21 1.13; Ga 0.19 -2.47 -0.82; O 0.76 -1.31 -2.14; O -1.50 1.47 1.61; O -0.93 -1.02 2.38; O -2.82 -0.56 -0.50; O 1.46 -2.51 0.56; O -1.14 1.23 -2.68; O 0.91 2.77 -1.27; O -1.20 -2.96 0.26; Zn 2.82 -1.28 1.25; Zn 2.62 -0.62 -2.00; In -0.38 0.94 3.29", "H's_wavenumbers_cm⁻¹": [1752, 739, 455], "highest_filled_Kohn–Sham_level_with_over_8%_on_H,_where_near_or_over_the_valence_edge_eV": {"DD-PBE0": -3.32, "HISS": -3.23, "HSE06, relaxed": -2.4}, "formation_energy_eV": {"r²SCAN": 0.87, "HSE06": 0.7, "DD-PBE0": 0.27, "HISS": 0.23, "HSE06, relaxed": 0.66}, "of_which_the_images'_correction_in_r²SCAN_eV": 0.12, "to_add_for_a_free_energy_eV": {"for its H, against 0.05 bar of H₂": {"100 °C": 0.29, "250 °C": 0.41}}}, {"charge": "−1", "searched_as": "a hydroxyl beside two trapped electrons", "starting_structures": "98, of which 51 gave electrons to the conduction band and 12 went to another place or bonding", "hydrogen_is": "a hydroxyl", "hydrogen": [{"nearest_O_Å": 0.967, "next_O_Å": 2.45, "between_those_O_Å": 2.69, "nearest_O's_metals": "Ga at 1.94 Å (5 O), Zn at 2.05 Å (5 O)", "Bader_charge_e": 0.58}], "trapped_electrons": {"of_the_highest_filled_level": "In with 3 O has 35% (and gains 1.00 e)"}, "from_the_chosen_site_Å": 2.69, "film's_change": {"furthest_move": "In by 4.98 Å", "move_over_0.5_Å": "1 In, 3 O and 1 Zn", "bonds_broken": "6 In–O and 1 Ga–O", "bonds_made": "2 In–O, 2 Ga–O and 1 Zn–O"}, "atoms_within_3.5_Å_xyz": "H 0.00 0.00 0.00; O 0.05 0.95 0.16; Zn -1.55 1.17 1.41; Ga -0.09 1.83 -1.57; O -1.03 0.27 -2.20; O 0.03 -2.70 0.08; Ga 1.42 -2.17 -0.94; O -1.42 -0.64 2.31; O 2.20 -1.59 0.66; O 1.53 -0.96 -2.24; O -3.00 1.23 -0.06; Ga -2.68 0.98 -1.90; O -2.83 -1.95 0.33; O 0.75 3.32 -0.66", "H's_wavenumbers_cm⁻¹": [3734, 932, 633], "trapped_electrons'_Kohn–Sham_level_eV": {"r²SCAN": -0.32, "HSE06": -0.85, "DD-PBE0": -1.7, "HISS": -1.28, "HSE06, relaxed": -1.01}, "formation_energy_eV": {"r²SCAN": 0.17, "HSE06": -0.07, "DD-PBE0": -0.44, "HISS": -0.23, "HSE06, relaxed": -0.11}, "of_which_the_images'_correction_in_r²SCAN_eV": 0.1, "to_add_for_a_free_energy_eV": {"for its H, against 0.05 bar of H₂": {"100 °C": 0.44}}, "relaxed_at_+1,_in_r²SCAN_at_the_lower_cutoff": {"over_the_form_given_at_+1_eV": 1.31, "film's_furthest_atom_from_its_first_place_Å": 5.13}}], "level_(+1/−1)_from_the_conduction_edge_eV": {"r²SCAN": 0.62, "HSE06": 0.4, "DD-PBE0": 0.0, "HISS": 0.11, "HSE06, relaxed": 0.37}, "that_level_with_each_form_at_−1_eV": {"searched as H⁻ on metal": {"r²SCAN": 0.97, "HSE06": 0.78, "DD-PBE0": 0.36, "HISS": 0.34, "HSE06, relaxed": 0.75}, "searched as a hydroxyl beside two trapped electrons": {"r²SCAN": 0.62, "HSE06": 0.4, "DD-PBE0": 0.0, "HISS": 0.11, "HSE06, relaxed": 0.37}}, "stable_charge_at_the_conduction_edge,_before_any_hop": {"r²SCAN": "+1", "HSE06": "+1", "DD-PBE0": "−1", "HISS": "+1", "HSE06, relaxed": "+1"}, "those_methods_agree_on_it": false, "notes": ["At charge +1, the film doesn't go back once the defect is undone, but in r²SCAN stays 0.08 eV over where it began.", "In the first form at −1, the film doesn't go back once the defect is undone, but in r²SCAN stays 0.13 eV over where it began.", "In the second form at −1, the film doesn't go back once the defect is undone, but in r²SCAN stays 2.00 eV over where it began."], "note_on_the_runs": "A run of rough relaxations has up to four, with the time of all and the steps of the longest.", "run_times": ["rough r²SCAN relaxations of a search, in our DFT code, 32 runs (168 to 169 atoms): 50 to 575 s each on 8 vCPUs (AMD EPYC).", "relaxations with a learned potential, and not DFT, 2 runs (169 atoms): 6 to 7 s each on one shared H100.", "r²SCAN relaxation and single point, in our DFT code, 6 runs (168 to 169 atoms): 194 to 355 s each on 8 vCPUs (AMD EPYC, Intel Xeon).", "single points in HSE06, DD-PBE0, HISS, with the search for lower states, in our DFT code, 3 runs (168 to 169 atoms): 37 to 52 s each on one H200.", "HSE06 relaxation and single point, in our DFT code, 3 runs (168 to 169 atoms): 20 to 28 s each on one H200.", "r²SCAN force constants by finite differences, in our DFT code, 3 runs (169 atoms): 375 to 470 s each on 8 vCPUs (AMD EPYC, Intel Xeon).", "the molecule H₂ in each method, in our DFT code (2 atoms): 52 s on one H200.", "rough r²SCAN relaxations of a search, in our DFT code, 27 runs (168 to 169 atoms): 156 to 2,609 s each on 4 vCPUs (AMD EPYC, Intel Xeon).", "single points in HSE06, DD-PBE0, HISS, with the search for lower states, in our DFT code (169 atoms): 43 s on one H100.", "HSE06 relaxation and single point, in our DFT code (169 atoms): 23 s on one H100.", "r²SCAN relaxation and single point, in our DFT code (168 atoms): 19 s on one H200.", "single points in r²SCAN, HSE06, DD-PBE0, HISS, with the search for lower states, in our DFT code (168 atoms): 122 s on one H200.", "single points in HSE06, with the search for lower states, in our DFT code (168 atoms): 40 s on one H200."]}